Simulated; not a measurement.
{"formula": "YSc2Ga", "space_group": "Cmcm", "property": "Bader charges", "method": {"name": "r²SCAN, with Bader's analysis of the density", "program": "our DFT code", "known_error": "In our tests on over 100 crystals, our DFT code's and VASP's mean charges of an element differed by 0.01 e in the median, and by about 0.3 e at most, in perchlorates, where our DFT code's match a calculation with all the electrons."}, "notes": ["A Bader charge is not an oxidation state: in a salt it's usually smaller, and in an alloy it also counts how the atoms share the space.", "Our own script averages the atoms' charges, and gives any maximum of the density on a bond between two like atoms of a non-metal or metalloid to those atoms.", "Electrons between the atoms, as in an electride, count as an atom's unless the density has a maximum there.", "The remaining notes are on the crystal's structure and ground state.", "r²SCAN can give a metal moments that are too large, or that the real one lacks, and can choose the wrong order."], "caution": "The crystal's structure or ground state is in some doubt; see the notes after the results.", "values": {"mean_charges_e": {"Y": 1.03, "Sc": 0.73, "Ga": -2.49}, "mean_basin_volumes_Å3": {"Y": 21.9, "Sc": 19.9, "Ga": 35.4}}, "structure": {"cell": {"a": 3.648, "b": 11.711, "c": 9.082}, "sites": [["Y", "4c", 0, 0.0527, 0.25], ["Sc", "8f", 0, 0.3591, 0.0455], ["Ga", "4c", 0, 0.757, 0.25]], "relaxed_in": "r²SCAN", "starting_structure": "a calculated one from the Alexandria database"}, "ground_state": {"method": "r²SCAN", "program": "our DFT code", "energy_above_hull_meV_per_atom": 59, "magnetic_order": "ferromagnetic"}, "notes_on_the_results": {"notes": ["The remaining notes are on the crystal's structure and ground state.", "The crystal's relaxation moved far from the starting structure."]}, "run_times": {"this_property": ["Our DFT code, r²SCAN single point with Bader charges (8 atoms, 432 k-points, spin-polarised): 44 s on 16 vCPUs (Intel Xeon)."]}}